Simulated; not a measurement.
{"formula": "C18H10FeN6Ni", "space_group": "Pnnm", "property": "Bader charges", "method": {"name": "r²SCAN+rVV10, with Bader's analysis of an all-electron density by linearised augmented plane waves (LAPW), on the structure that was relaxed by PAW", "program": "dft", "known_error": "We give no figure for the error by LAPW, which is used since the crystal has a C–C bond under 1.3 Å. How the electrons of a short C–C bond, triple or double, are divided between its two carbons is sensitive to the method and the basis, so those carbons' own charges are less sure than an element's mean."}, "notes": ["Sites are numbered by element in the order of the structure's list, and are given only where an element's atoms differ by 0.05 e or more.", "A Bader charge is not an oxidation state: in a salt it's usually smaller, and in an alloy it also counts how the atoms share the space.", "Our own script averages the atoms' charges, and gives any maximum of the density on a bond between two like atoms of a non-metal or metalloid to those atoms.", "The remaining notes are on the crystal's structure and ground state.", "The gap in r²SCAN+rVV10 is typically 20 to 30% too narrow, by our tests."], "values": {"mean_charges_e": {"Fe": 1.41, "Ni": 0.79, "C": 0.28, "N": -1.38, "H": 0.1}, "charges_of_unlike_sites_e": {"C1": 0.08, "C2": 0.57, "C3": 0.0, "C4": -0.36, "C5": 0.55, "C6": 0.01, "C7": 0.03, "C8": 0.84, "N1": -1.27, "N2": -1.44, "H1": 0.07, "H2": 0.08, "H3": 0.08, "H4": 0.19, "H5": 0.07}, "mean_basin_volumes_Å3": {"Fe": 7.6, "Ni": 12.6, "C": 12.0, "N": 15.5, "H": 6.6}}, "structure": {"cell": {"a": 6.807, "b": 16.982, "c": 6.903}, "sites": [["Fe", "2a", 0, 0, 0], ["Ni", "2c", 0, 0.5, 0], ["C", "4g", 0.0374, 0.249, 0], ["C", "4g", 0.0763, 0.1681, 0], ["C", "4g", 0.1592, 0.7266, 0], ["C", "4g", 0.1938, 0.3041, 0], ["C", "4g", 0.2537, 0.8622, 0], ["C", "4g", 0.3046, 0.7834, 0], ["C", "4g", 0.3241, 0.3522, 0], ["C", "8h", 0.1864, 0.5146, 0.1873], ["N", "4g", 0.0658, 0.8864, 0], ["N", "8h", 0.1921, 0.0159, 0.1945], ["H", "4g", 0.1938, 0.6643, 0], ["H", "4g", 0.2257, 0.1463, 0], ["H", "4g", 0.364, 0.908, 0], ["H", "4g", 0.4379, 0.3954, 0], ["H", "4g", 0.458, 0.7667, 0]], "relaxed_in": "r²SCAN+rVV10", "starting_structure": "a measured one from the Crystallography Open Database"}, "ground_state": {"method": "r²SCAN+rVV10", "program": "dft", "energy_above_hull_meV_per_atom": 340, "magnetic_order": "none"}, "notes_on_the_results": {"notes": ["The DFT code warned that the density is so flat near the carbons of a short C–C bond that a maximum could easily appear or vanish there, and that even a small error or strain could then change such an atom's charge by over 1 e.", "The remaining notes are on the crystal's structure and ground state.", "Its volume ends 12% smaller than in the measured structure from which it began. The calculation leaves out thermal and zero-point expansion.", "The crystal's relaxation began in space group P2_12_12 with 72 atoms in the primitive cell, and ended within 0.03 Å of the higher symmetry of space group Pnnm."]}, "run_times": {"this_property": ["r²SCAN+rVV10 all-electron LAPW single point with Bader charges (72 atoms, 60 k-points): 8.9 min on 16 vCPUs (Intel Xeon)."]}}